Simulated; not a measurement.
{"formula": "Y5AgS8", "space_group": "I-4", "property": "elastic stiffness", "method": {"name": "r²SCAN, from the stresses under strains of about 1% with the atoms relaxed, at 0 K", "program": "dft", "known_error": "In our tests of r²SCAN on semiconductors and insulators without moments, the bulk modulus was typically 6% from the measured one (167 crystals), and the shear modulus 4%, mostly too high (57)."}, "notes": ["The constants are the independent ones, in Voigt's notation, with x along a and y in the plane of a and b.", "The first three moduli are a polycrystal's, as Hill's means of Reuss's and Voigt's bounds, and they give the sound speeds and the Debye temperature. The hydrostatic bulk modulus is a single crystal's, in the limit of zero pressure. The minimum conductivity is Cahill's estimate of what vibrations alone would carry in the same solid fully disordered, at high temperature, and isn't the crystal's.", "An elastically stable crystal can still have unstable vibrations.", "The remaining notes are on the crystal's structure and ground state.", "r²SCAN puts Cu's and Ag's filled d levels too high, so such a compound's gap is typically 0.6 to 1.1 eV too narrow, and can close."], "caution": "Some of these results are doubtful; see the notes after them.", "values": {"bulk_modulus_GPa": 67.0, "shear_modulus_GPa": 25.7, "young_modulus_GPa": 68.3, "poisson_ratio": 0.33, "elastically_stable": true, "elastic_constants_GPa": {"C11": 118, "C12": 22.5, "C13": 45.5, "C33": 152, "C44": 33.0, "C66": 10.8, "C16": -14.9}, "density_g_per_cm3": 4.61, "hydrostatic_bulk_modulus_GPa": 65.6, "bulk_modulus_bounds_GPa": [65.6, 68.4], "shear_modulus_bounds_GPa": [17.7, 33.7], "universal_anisotropy_index": 4.6, "bulk_over_shear_modulus": 2.61, "young_moduli_along_x_y_z_GPa": [73.4, 73.4, 123], "linear_compressibilities_along_x_y_z_per_TPa": [6.19, 6.19, 2.86], "longitudinal_sound_speed_km_per_s": 4.68, "transverse_sound_speed_km_per_s": 2.36, "mean_sound_speed_km_per_s": 2.65, "debye_temperature_K": 286, "minimum_lattice_thermal_conductivity_W_per_m_K": 0.69}, "structure": {"cell": {"a": 8.346, "c": 8.357}, "sites": [["Ag", "2a", 0, 0, 0], ["Y", "2c", 0, 0.5, 0.25], ["Y", "8g", 0.1378, 0.2531, 0.6317], ["S", "8g", 0.0675, 0.3185, 0.9465], ["S", "8g", 0.0715, 0.1884, 0.3199]], "relaxed_in": "r²SCAN", "starting_structure": "a calculated one from the Alexandria database"}, "ground_state": {"method": "r²SCAN", "program": "dft", "energy_above_hull_meV_per_atom": 49, "magnetic_order": "none"}, "notes_on_the_results": {"notes": ["The crystal is so anisotropic that its polycrystal's shear modulus, and what follows from that, is only a rough guide."]}, "run_times": {"this_property": ["r²SCAN relaxation in a fixed cell for the elastic constants, 5 runs (14 atoms, 4×4×4 k-mesh): from 9 s (3 steps) to 24 s (5 steps) on 16 vCPUs (AMD EPYC), summing to 76 s."]}}